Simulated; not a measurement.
{"formula": "Ta2Pd3Se8", "space_group": "Pbam", "property": "point defect", "of": {"defect": "Ni on Ta's site"}, "method": {"name": "HSE06 supercell at one k-point, with the atoms held where r²SCAN left them after a search in PBEsol, and corrected for its size", "program": "VASP 6.6.1, with our DFT code for the band gap and the permittivities, and pydefect 0.10.1 for the correction", "known_error": "Twelve levels of V to Ni in five semiconductors, none an oxide or halide, lay 0.2 eV too near the valence band on average and up to 0.75."}, "notes": ["Charges from +3 to −3 were calculated, in a supercell of 78 atoms whose images lie 10.7 Å apart. There, at one mean-value k-point, away from Γ, VASP relaxed 36 defect structures with PBEsol, and then, with r²SCAN, the best at each charge that the defect held. A relaxation stops, often at its first step in the second functional, once it is predicted to gain under 4 meV more in the first or 8 meV in the second, and that gain is counted. One that runs out of steps may have up to 50 meV left. The size correction (after Kumagai and Oba) uses a static permittivity of 11.5 to 17.7 by axis.", "Only the nearest neighbours are listed, so longer bonds may be left out."], "caution": "Some of these results are doubtful; see the notes after them.", "structure": {"cell": {"a": 11.053, "b": 15.456, "c": 3.583}, "sites": [["Pd", "2a", 0, 0, 0], ["Pd", "4g", 0.1406, 0.2782, 0], ["Ta", "4h", 0.2007, 0.8769, 0.5], ["Se", "4g", 0.0322, 0.8434, 0], ["Se", "4g", 0.2223, 0.9996, 0], ["Se", "4h", 0.0679, 0.3759, 0.5], ["Se", "4h", 0.2334, 0.7134, 0.5]], "relaxed_in": "r²SCAN", "starting_structure": "a calculated one from the Materials Project"}, "values": {"host_band_gap_eV": 1.24, "stable_charges": null, "transition_levels": [{"charges": "+1/0", "above_valence_band_eV": null, "below_conduction_band_eV": null}, {"charges": "0/-1", "above_valence_band_eV": null, "below_conduction_band_eV": null}, {"charges": "-1/-2", "above_valence_band_eV": 1.11, "below_conduction_band_eV": 0.12}]}, "ground_state": {"method": "r²SCAN", "program": "our DFT code", "energy_above_hull_meV_per_atom": 0, "magnetic_order": "none"}, "notes_on_the_results": {"notes": ["VASP then ran HSE06 on six of the defect's structures and on the perfect cell, with the atoms held. Those are the states that were stable in r²SCAN or might become so, with any other spin that lay lowest in PBEsol but that neither of the two could hold, and the hybrid hasn't tested any other charge. The valence-band top is the perfect cell's highest level, moved by r²SCAN's step from its k-point to the true top, and the gap of 1.2 eV is HSE06's by our DFT code. These values leave out spin–orbit coupling, which narrows the ground state's gap by 0.02 eV.", "The level (−1/−2) lies 1.11 eV above the valence-band top and 0.12 eV below the conduction-band bottom.", "At a charge of −2, with one unpaired electron and 70% of the atoms' spin on one Ni, it has 6 Se at 2.45 to 2.62 Å and 2 Pd at 2.97 to 3.01 Å, where Ta had 6 Se at 2.55 to 2.64 Å and 2 Pd at 2.93 Å. At a charge of −1, it has 6 Se at 2.44 to 2.51 Å and 2 Pd at 3.09 Å, where Ta had 6 Se at 2.55 to 2.64 Å and 2 Pd at 2.93 Å. At a charge of 0, with one unpaired electron and 53% of the atoms' spin on one Ni, it has 6 Se at 2.44 to 2.59 Å and 1 Pd at 2.86 Å, where Ta had 6 Se at 2.55 to 2.64 Å and 2 Pd at 2.93 Å (of which 1 Pd is now 3.14 Å away). At a charge of +1, it has 6 Se at 2.42 to 2.59 Å and 1 Pd at 2.79 Å, where Ta had 6 Se at 2.55 to 2.64 Å and 2 Pd at 2.93 Å (of which 1 Pd is now 3.21 Å away).", "Where Ni has a partly filled d or f shell, its levels are less sure, since its structures and spins come from semilocal functionals, and a hybrid too can misplace such a shell. That near the conduction-band bottom, and at so high a charge, (−1/−2) may not lie in the gap at all, given the error of the correction for the cell's size. Not every starting structure settled in the search for a distortion that traps a hole at a charge of −3, so a lower state at a charge of −2 may have been missed.", "In r²SCAN another spin lay about as low at a charge of 0 and −1. The hybrid may not have been run with that spin, so such a charge may be more stable than it seems here.", "At least one of VASP's SCFs in the hybrid diverged. Our script discards such an SCF and tries again, with gentler mixing or else by direct minimisation (ALGO = All), which the inputs here may not show. A retry can fail too, or end in an electronic state that isn't the lowest.", "With two or more holes, this defect may have a lower structure than the search found, since the atoms around it can then bond or move in more ways than were tried. So the values that this is likeliest to change aren't given, and the others are for the structures that were found.", "The remaining notes are on the crystal's structure and ground state.", "At its size, the gap in r²SCAN is typically 20 to 40% too narrow, by our tests, and can be under half the real one."]}, "run_times": {"this_property": ["Our DFT code, r²SCAN single point (26 atoms, 20 k-points): 28 s on 4 vCPUs (AMD EPYC).", "Our DFT code, HSE06 single point with band energies (26 atoms, 24 k-points, bands at 5 k-points): 6.0 min on 32 vCPUs (AMD EPYC).", "Our DFT code, HSE06 single point (26 atoms, 24 k-points): 4.1 min on 32 vCPUs (AMD EPYC).", "Our DFT code, r²SCAN single point with band energies (26 atoms, 32 k-points, bands at 4 k-points): 44 s on 4 vCPUs (AMD EPYC).", "Our DFT code, r²SCAN DFPT Γ-point phonons, permittivity and Born charges with their ground state (26 atoms, 40 k-points, 144-point k-mesh for the density and further k-points of its own for the field's response): 18 s on one H100 GPU.", "pydefect, finite-size charge corrections, 45 runs: 2 to 5 s each on 4 vCPUs, summing to 2.0 min.", "Its runs, timed or not, include those on the perfect crystal, and the semilocal search for the defect's structures."]}}